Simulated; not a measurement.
{"series": "The ions of Mo(CO)2(NO)X, in the gas", "what_changes": "the ligand X", "about": "These values are gathered from the members' own records, and the series may have further members that aren't given here. A pair of members is compared in the methods that have both. The methods disagree on it if two put it in opposite orders, each by more than any stated margin, and it's otherwise too close to tell if one is within that margin. Signs are counted likewise. A percentage is null where the mean size is within the margin. Agreement between methods doesn't show that they're right.", "quantities": [{"quantity": "the vertical ionisation energy, in eV", "methods_and_checks": ["Single points in PySCF, in a triple-zeta basis with diffuse functions (quadruple zeta for CCSD(T)), on ωB97X-D3(BJ) structures, with a shared spin–orbit shift and, unless the value is vertical, zero-point energy. A member may never have been made. The check that follows covers only the members that are marked as within it. On 24 measured vertical ionisation energies of transition metals' compounds (d⁰ and d¹⁰ halides and oxides, metallocenes and two carbonyls), ωB97M-V is off by a mean of 0.22 eV (2.3%), which passes the limit of 5% that was set beforehand, as do its trends."], "members": [{"member": "MoCp(CO)2(NO) (X = Cp)", "note": "The double hybrid lies 0.67 eV outside the other functionals' range for this value. Either side may be wrong, as where one determinant describes a species badly. In the reference determinant of B2GP-PLYP-D3(BJ), MoCp(CO)2(NO)⁺ at the neutral's structure is a mixture of spins (⟨S²⟩ is 1.22, against 0.75 for a pure doublet), which makes B2GP-PLYP-D3(BJ) less sure.", "ωB97M-V": 7.74, "PBE0-D3(BJ)": 7.83, "r²SCAN-D4": 7.85, "B2GP-PLYP-D3(BJ)": 8.52}, {"member": "Mo(MeCp)(CO)2(NO) (X = MeCp, methylcyclopentadienyl)", "note": "The double hybrid lies 0.68 eV outside the other functionals' range for this value. Either side may be wrong, as where one determinant describes a species badly. In the reference determinant of B2GP-PLYP-D3(BJ), Mo(MeCp)(CO)2(NO)⁺ at the neutral's structure is a mixture of spins (⟨S²⟩ is 1.23, against 0.75 for a pure doublet), which makes B2GP-PLYP-D3(BJ) less sure.", "ωB97M-V": 7.66, "PBE0-D3(BJ)": 7.74, "r²SCAN-D4": 7.76, "B2GP-PLYP-D3(BJ)": 8.44}, {"member": "Mo(EtCp)(CO)2(NO) (X = EtCp, ethylcyclopentadienyl)", "note": "The double hybrid lies 0.69 eV outside the other functionals' range for this value. Either side may be wrong, as where one determinant describes a species badly. In the reference determinant of B2GP-PLYP-D3(BJ), Mo(EtCp)(CO)2(NO)⁺ at the neutral's structure is a mixture of spins (⟨S²⟩ is 1.23, against 0.75 for a pure doublet), which makes B2GP-PLYP-D3(BJ) less sure.", "ωB97M-V": 7.63, "PBE0-D3(BJ)": 7.71, "r²SCAN-D4": 7.73, "B2GP-PLYP-D3(BJ)": 8.41}], "agreement": {"margin": 0.05, "all methods": {"on_each_member's_sign": {"agree": 3, "disagree": 0}, "on_each_pair's_order": {"agree": 2, "disagree": 0, "too_close_to_tell": 1}}, "PBE0-D3(BJ) against ωB97M-V": {"on_each_member's_sign": {"agree": 3, "disagree": 0}, "on_each_pair's_order": {"agree": 2, "disagree": 0, "too_close_to_tell": 1}, "mean_difference": 0.0833, "mean_absolute_difference_as_percent_of_the_mean_size": 1.1, "mean_absolute_difference_in_changes_between_members_as_percent_of_their_mean_size": 9.1}, "r²SCAN-D4 against ωB97M-V": {"on_each_member's_sign": {"agree": 3, "disagree": 0}, "on_each_pair's_order": {"agree": 2, "disagree": 0, "too_close_to_tell": 1}, "mean_difference": 0.103, "mean_absolute_difference_as_percent_of_the_mean_size": 1.3, "mean_absolute_difference_in_changes_between_members_as_percent_of_their_mean_size": 9.1}, "B2GP-PLYP-D3(BJ) against ωB97M-V": {"on_each_member's_sign": {"agree": 3, "disagree": 0}, "on_each_pair's_order": {"agree": 2, "disagree": 0, "too_close_to_tell": 1}, "mean_difference": 0.78, "mean_absolute_difference_as_percent_of_the_mean_size": 10.2, "mean_absolute_difference_in_changes_between_members_as_percent_of_their_mean_size": 0.0}}}, {"quantity": "the adiabatic ionisation energy, in eV", "methods_and_checks": ["Single points in PySCF, in a triple-zeta basis with diffuse functions (quadruple zeta for CCSD(T)), on ωB97X-D3(BJ) structures, with a shared spin–orbit shift and, unless the value is vertical, zero-point energy. A member may never have been made. Each ion has the lowest form that any start reached. Other isomers weren't searched for, and may lie lower. The check that follows covers only the members that are marked as within it. On 23 measured adiabatic ionisation energies of transition metals' compounds (small oxides, carbonyls, Cp compounds and three monofluorides), ωB97M-V is off by a mean of 0.22 eV (2.9%), which passes the limit of 5% that was set beforehand, as do its trends."], "members": [{"member": "MoCp(CO)2(NO) (X = Cp)", "note": "The double hybrid lies 0.68 eV outside the other functionals' range for this value. Either side may be wrong, as where one determinant describes a species badly. In the reference determinant of B2GP-PLYP-D3(BJ), MoCp(CO)2(NO)⁺ is a mixture of spins (⟨S²⟩ is 1.31, against 0.75 for a pure doublet), which makes B2GP-PLYP-D3(BJ) less sure.", "ωB97M-V": 7.39, "PBE0-D3(BJ)": 7.59, "r²SCAN-D4": 7.68, "B2GP-PLYP-D3(BJ)": 8.36}, {"member": "Mo(MeCp)(CO)2(NO) (X = MeCp, methylcyclopentadienyl)", "note": "The double hybrid lies 0.70 eV outside the other functionals' range for this value. Either side may be wrong, as where one determinant describes a species badly. In the reference determinant of B2GP-PLYP-D3(BJ), Mo(MeCp)(CO)2(NO)⁺ is a mixture of spins (⟨S²⟩ is 1.32, against 0.75 for a pure doublet), which makes B2GP-PLYP-D3(BJ) less sure.", "ωB97M-V": 7.29, "PBE0-D3(BJ)": 7.48, "r²SCAN-D4": 7.56, "B2GP-PLYP-D3(BJ)": 8.26}, {"member": "Mo(EtCp)(CO)2(NO) (X = EtCp, ethylcyclopentadienyl)", "note": "The double hybrid lies 0.70 eV outside the other functionals' range for this value. Either side may be wrong, as where one determinant describes a species badly. In the reference determinant of B2GP-PLYP-D3(BJ), Mo(EtCp)(CO)2(NO)⁺ is a mixture of spins (⟨S²⟩ is 1.31, against 0.75 for a pure doublet), which makes B2GP-PLYP-D3(BJ) less sure.", "ωB97M-V": 7.27, "PBE0-D3(BJ)": 7.46, "r²SCAN-D4": 7.54, "B2GP-PLYP-D3(BJ)": 8.24}], "agreement": {"margin": 0.05, "all methods": {"on_each_member's_sign": {"agree": 3, "disagree": 0}, "on_each_pair's_order": {"agree": 2, "disagree": 0, "too_close_to_tell": 1}}, "PBE0-D3(BJ) against ωB97M-V": {"on_each_member's_sign": {"agree": 3, "disagree": 0}, "on_each_pair's_order": {"agree": 2, "disagree": 0, "too_close_to_tell": 1}, "mean_difference": 0.193, "mean_absolute_difference_as_percent_of_the_mean_size": 2.6, "mean_absolute_difference_in_changes_between_members_as_percent_of_their_mean_size": 8.3}, "r²SCAN-D4 against ωB97M-V": {"on_each_member's_sign": {"agree": 3, "disagree": 0}, "on_each_pair's_order": {"agree": 2, "disagree": 0, "too_close_to_tell": 1}, "mean_difference": 0.277, "mean_absolute_difference_as_percent_of_the_mean_size": 3.8, "mean_absolute_difference_in_changes_between_members_as_percent_of_their_mean_size": 16.7}, "B2GP-PLYP-D3(BJ) against ωB97M-V": {"on_each_member's_sign": {"agree": 3, "disagree": 0}, "on_each_pair's_order": {"agree": 2, "disagree": 0, "too_close_to_tell": 1}, "mean_difference": 0.97, "mean_absolute_difference_as_percent_of_the_mean_size": 13.3, "mean_absolute_difference_in_changes_between_members_as_percent_of_their_mean_size": 0.0}}}, {"quantity": "the adiabatic electron affinity, in eV", "methods_and_checks": ["Single points in PySCF, in a triple-zeta basis with diffuse functions (quadruple zeta for CCSD(T)), on ωB97X-D3(BJ) structures, with a shared spin–orbit shift and, unless the value is vertical, zero-point energy. A member may never have been made. Each ion has the lowest form that any start reached. Other isomers weren't searched for, and may lie lower. The check that follows covers only the members that are marked as within it. On 36 measured adiabatic electron affinities of transition metals' compounds (mostly oxides and carbonyls, with only two halides), ωB97M-V is off by a mean of 0.20 eV (9.8%), which passes the limit of 12% that was set beforehand, as do its trends."], "members": [{"member": "MoCp(CO)2(NO) (X = Cp)", "note": "In the reference determinant of B2GP-PLYP-D3(BJ), MoCp(CO)2(NO)⁻ is a mixture of spins (⟨S²⟩ is 1.10, against 0.75 for a pure doublet), which makes B2GP-PLYP-D3(BJ) less sure.", "ωB97M-V": 0.85, "PBE0-D3(BJ)": 0.92, "r²SCAN-D4": 0.97, "B2GP-PLYP-D3(BJ)": 0.26}, {"member": "Mo(MeCp)(CO)2(NO) (X = MeCp, methylcyclopentadienyl)", "note": "In the reference determinant of B2GP-PLYP-D3(BJ), Mo(MeCp)(CO)2(NO)⁻ is a mixture of spins (⟨S²⟩ is 1.10, against 0.75 for a pure doublet), which makes B2GP-PLYP-D3(BJ) less sure.", "ωB97M-V": 0.81, "PBE0-D3(BJ)": 0.88, "r²SCAN-D4": 0.93, "B2GP-PLYP-D3(BJ)": 0.22}, {"member": "Mo(EtCp)(CO)2(NO) (X = EtCp, ethylcyclopentadienyl)", "note": "In the reference determinant of B2GP-PLYP-D3(BJ), Mo(EtCp)(CO)2(NO)⁻ is a mixture of spins (⟨S²⟩ is 1.10, against 0.75 for a pure doublet), which makes B2GP-PLYP-D3(BJ) less sure.", "ωB97M-V": 0.83, "PBE0-D3(BJ)": 0.89, "r²SCAN-D4": 0.94, "B2GP-PLYP-D3(BJ)": 0.24}], "agreement": {"margin": 0.05, "all methods": {"on_each_member's_sign": {"agree": 3, "disagree": 0}, "on_each_pair's_order": {"agree": 0, "disagree": 0, "too_close_to_tell": 3}}, "PBE0-D3(BJ) against ωB97M-V": {"on_each_member's_sign": {"agree": 3, "disagree": 0}, "on_each_pair's_order": {"agree": 0, "disagree": 0, "too_close_to_tell": 3}, "mean_difference": 0.0667, "mean_absolute_difference_as_percent_of_the_mean_size": 8.0, "mean_absolute_difference_in_changes_between_members_as_percent_of_their_mean_size": null}, "r²SCAN-D4 against ωB97M-V": {"on_each_member's_sign": {"agree": 3, "disagree": 0}, "on_each_pair's_order": {"agree": 0, "disagree": 0, "too_close_to_tell": 3}, "mean_difference": 0.117, "mean_absolute_difference_as_percent_of_the_mean_size": 14.1, "mean_absolute_difference_in_changes_between_members_as_percent_of_their_mean_size": null}, "B2GP-PLYP-D3(BJ) against ωB97M-V": {"on_each_member's_sign": {"agree": 3, "disagree": 0}, "on_each_pair's_order": {"agree": 0, "disagree": 0, "too_close_to_tell": 3}, "mean_difference": -0.59, "mean_absolute_difference_as_percent_of_the_mean_size": 71.1, "mean_absolute_difference_in_changes_between_members_as_percent_of_their_mean_size": null}}}, {"quantity": "the peak of the total cross section for ionisation by electrons, in Å²", "methods_and_checks": ["The binary-encounter-Bethe (BEB) model, on PySCF's Hartree–Fock orbitals with its threshold moved to DFT's ionisation energy, or on G₀W₀'s levels from ωB97X-D3(BJ). Both have core potentials beyond Ne. On 1 measured peak cross section of a transition metal's compound, BEB on Hartree–Fock's levels is off by 0.30 Å² (2.0%), but that is too few to judge."], "members": [{"member": "MoCp(CO)2(NO) (X = Cp)", "BEB on Hartree–Fock's levels": 22.9, "BEB on G₀W₀'s levels": 26.7}, {"member": "Mo(MeCp)(CO)2(NO) (X = MeCp, methylcyclopentadienyl)", "BEB on Hartree–Fock's levels": 25.7, "BEB on G₀W₀'s levels": 29.6}, {"member": "Mo(EtCp)(CO)2(NO) (X = EtCp, ethylcyclopentadienyl)", "BEB on Hartree–Fock's levels": 28.2, "BEB on G₀W₀'s levels": 32.5}], "agreement": {"BEB on G₀W₀'s levels against BEB on Hartree–Fock's levels": {"on_each_member's_sign": {"agree": 3, "disagree": 0}, "on_each_pair's_order": {"agree": 3, "disagree": 0}, "mean_difference": 4.0, "mean_absolute_difference_as_percent_of_the_mean_size": 15.6, "mean_absolute_difference_in_changes_between_members_as_percent_of_their_mean_size": 9.4}}}, {"quantity": "the mean static electronic polarisability, in Å³", "methods_and_checks": ["ωB97M-V without its VV10 term, in PySCF, with all electrons in x2c-TZVPPall and diffuse functions. The polarisability is the electronic part alone, from the dipole in small static fields. The check that follows covers only the members that are marked as within it. On 16 measured polarisabilities (of hydrides, halides, three metallocenes and OsO4), ωB97M-V is off by a mean of 0.31 Å³ (3.6%), which passes the limit of 6% that was set beforehand, as do its trends."], "members": [{"member": "MoCp(CO)2(NO) (X = Cp)", "ωB97M-V": 20.5}, {"member": "Mo(MeCp)(CO)2(NO) (X = MeCp, methylcyclopentadienyl)", "ωB97M-V": 22.3}, {"member": "Mo(EtCp)(CO)2(NO) (X = EtCp, ethylcyclopentadienyl)", "ωB97M-V": 24.0}]}]}